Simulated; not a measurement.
{"formula": "Mg6CoO8", "space_group": "Fm-3m", "property": "phonon spectrum", "method": {"name": "harmonic phonons by finite displacements in r²SCAN+U", "program": "The DFT code for the forces and phonopy 4.13 for the interpolation, with our own scripts for the force constants and sums", "known_error": "In our tests of r²SCAN on magnetic insulators, mostly with a U, the highest optical frequency at Γ, without any longitudinal shift, was typically 1% from the measured one and at worst 35% (17 crystals), and the entropy, which lacks the spins' part, up to 22% too low (4)."}, "notes": ["The force constants are from frozen waves at 6 distinct wavevectors, on a superlattice that is at least 11 Å across.", "Its magnetic state has less symmetry than its space group, as has any distortion that comes with it, which can split modes, and where it makes two kinds of one named point, the softer is listed.", "The LO–TO splitting is from Born charges and ε∞ found by perturbation theory with PBEsol+U, on the crystal as relaxed in PBEsol+U, with a U of 3.32 eV on Co, so the longitudinal modes and the highest frequency are less sure than the rest.", "The optical frequencies at Γ are without the shift of the longitudinal modes.", "The sums over the modes are given whether or not the crystal survives to each temperature, and leave out anharmonicity, thermal expansion and the spins' part.", "An instability between the calculated wavevectors could be missed, as could a weak one to a uniform strain.", "The Debye temperature is that of a Debye spectrum with the same mean frequency, and can lie far from the usual one, which rests on the sound waves.", "The dispersion's lines are in the reciprocal axes of the conventional cell, and run from Γ up to the wave that doubles the primitive cell. A point with * is interpolated, which is least sure for the lowest branches, and can make a real mode imaginary. At ζ = 0 the longitudinal modes have their shift for that direction. The moments make some equivalent directions unlike. Each line is only one of those, and its indices don't say which.", "The remaining notes are on the crystal's structure and ground state.", "In our tests on oxides, the gap in r²SCAN with a U missed measured ones by 0.5 eV on average, and was about as often too wide as too narrow.", "r²SCAN+U can choose the wrong magnetic order, or give one to a crystal that really has none."], "caution": "Some of these results are doubtful; see the notes after them.", "values": {"has_imaginary_modes": false, "highest_frequency_cm-1": 685, "optical_frequencies_at_gamma_cm-1": [228, 228, 229, 270, 275, 275, 297, 297, 299, 299, 299, 377, 381, 381, 382, 382, 384, 391, 391, 391, 424, 424, 433, 434, 434, 451, 452, 452, 484, 484, 503, 556, 563, 563, 567, 573, 588, 588, 588, 588, 591, 591], "highest_longitudinal_frequency_at_gamma_cm-1": 685, "frequencies_at_zone_boundary_cm-1": {"L": [146, 146, 208, 211, 219, 246, 253, 257, 297, 320, 322, 322, 329, 330, 349, 352, 360, 398, 399, 408, 408, 411, 427, 431, 444, 446, 448, 464, 465, 470, 472, 474, 490, 494, 504, 514, 521, 559, 569, 571, 573, 582, 582, 663, 681], "X": [185, 185, 195, 198, 238, 258, 286, 287, 291, 304, 305, 316, 329, 336, 369, 371, 381, 387, 387, 390, 402, 406, 421, 424, 426, 428, 443, 473, 482, 482, 484, 487, 496, 507, 507, 520, 521, 541, 544, 582, 598, 601, 612, 624, 626]}, "dispersion_cm-1": {"(ζ, 0, 0)": {"ζ = 0": [0, 0, 0, 228, 228, 229, 270, 275, 282, 297, 297, 299, 299, 300, 379, 381, 382, 382, 384, 387, 391, 391, 391, 424, 425, 433, 434, 440, 452, 452, 484, 484, 503, 547, 558, 563, 563, 568, 577, 588, 588, 589, 591, 591, 680], "ζ = 1/2*": [108, 110, 164, 228, 230, 235, 266, 268, 295, 298, 308, 310, 312, 313, 364, 364, 380, 386, 394, 400, 411, 413, 420, 423, 425, 433, 434, 458, 462, 463, 480, 490, 502, 503, 520, 539, 544, 550, 556, 564, 603, 607, 612, 613, 663], "ζ = 1": [185, 185, 195, 198, 238, 258, 286, 287, 291, 304, 305, 316, 329, 336, 369, 371, 381, 387, 387, 390, 402, 406, 421, 424, 426, 428, 443, 473, 482, 482, 484, 487, 496, 507, 507, 520, 521, 541, 544, 582, 598, 601, 612, 624, 626]}, "(ζ, ζ, 0)": {"ζ = 0": [0, 0, 0, 228, 228, 229, 270, 275, 284, 297, 298, 299, 299, 300, 377, 381, 382, 382, 384, 387, 391, 391, 391, 424, 425, 433, 434, 440, 451, 452, 484, 484, 503, 550, 556, 563, 563, 567, 573, 588, 588, 589, 591, 591, 685], "ζ = 1/2*": [139, 160, 208, 213, 226, 250, 260, 261, 286, 295, 304, 308, 341, 343, 346, 349, 391, 399, 400, 407, 408, 411, 420, 427, 436, 440, 455, 458, 463, 469, 471, 481, 484, 494, 519, 526, 540, 547, 551, 567, 572, 577, 629, 635, 672], "ζ = 1": [185, 185, 195, 198, 238, 258, 286, 287, 291, 304, 305, 316, 329, 336, 369, 371, 381, 387, 387, 390, 402, 406, 421, 424, 426, 428, 443, 473, 482, 482, 484, 487, 496, 507, 507, 520, 521, 541, 544, 582, 598, 601, 612, 624, 626]}, "(ζ, ζ, ζ)": {"ζ = 0": [0, 0, 0, 228, 228, 229, 270, 275, 283, 297, 297, 299, 299, 300, 378, 381, 382, 382, 384, 387, 391, 391, 391, 424, 425, 433, 434, 440, 451, 452, 484, 484, 503, 549, 557, 563, 563, 567, 574, 588, 588, 589, 591, 591, 684], "ζ = 1/4*": [88, 90, 152, 223, 232, 232, 260, 264, 297, 299, 301, 303, 316, 317, 361, 364, 388, 394, 397, 399, 406, 408, 421, 421, 423, 438, 440, 441, 452, 452, 479, 488, 504, 504, 530, 545, 551, 556, 557, 568, 588, 592, 595, 637, 684], "ζ = 1/2": [146, 146, 208, 211, 219, 246, 253, 257, 297, 320, 322, 322, 329, 330, 349, 352, 360, 398, 399, 408, 408, 411, 427, 431, 444, 446, 448, 464, 465, 470, 472, 474, 490, 494, 504, 514, 521, 559, 569, 571, 573, 582, 582, 663, 681]}}, "density_of_states": {"bin_width_cm-1": 40, "percent_of_modes": [0, 0, 1, 2, 2, 7, 6, 9, 7, 8, 15, 12, 9, 9, 6, 5, 3, 0]}, "mean_frequency_cm-1": 412, "mean_frequency_by_element_cm-1": {"Mg": 347, "Co": 362, "O": 467}, "debye_temperature_of_the_mean_frequency_K": 790, "widest_gap_cm-1": 0, "zero_point_energy_meV_per_atom": 76.6, "vibrational_free_energy_meV_per_atom": {"50 K": 77, "100 K": 76, "200 K": 72, "298 K": 62, "600 K": -5, "1000 K": -147}, "vibrational_entropy_J_per_K_mol_atoms": {"50 K": 0.2, "100 K": 1.5, "200 K": 7.1, "298 K": 13.3, "600 K": 27.8, "1000 K": 39.9}, "isochoric_heat_capacity_J_per_K_mol_atoms": {"50 K": 0.6, "100 K": 4.0, "200 K": 12.9, "298 K": 18.0, "600 K": 22.9, "1000 K": 24.2}, "isochoric_specific_heat_at_298_K_J_per_g_K": 0.81, "mean_on_site_force_constant_N_per_m": {"Mg": 189, "Co": 556, "O": 217}, "rms_displacement_along_one_axis_at_298_K_Å": {"Mg": 0.065, "Co": 0.049, "O": 0.063}, "rms_displacement_along_one_axis_at_0_K_Å": {"Mg": 0.047, "Co": 0.032, "O": 0.05}}, "structure": {"cell": {"a": 8.338}, "sites": [["Mg", "24d", 0, 0.25, 0.25], ["Co", "4a", 0, 0, 0], ["O", "8c", 0.25, 0.25, 0.25], ["O", "24e", 0.2278, 0, 0]], "relaxed_in": "r²SCAN+U (U = 2.3 eV on Co)", "starting_structure": "a calculated one from the Alexandria database"}, "ground_state": {"method": "r²SCAN+U", "program": "dft", "energy_above_hull_meV_per_atom": 0, "magnetic_order": "antiferromagnetic"}, "notes_on_the_results": {"notes": ["The zone's boundary is listed only where a wave doubles the cell. The softest mode there has 38% of its kinetic energy on Mg, 35% on O and 27% on Co, and moves the atoms mostly across the wavevector. Mg moves furthest.", "The spectrum has no gap wider than 6 cm⁻¹.", "The forces are those of its calculated antiferromagnetic order at 0 K.", "Its d or f orbitals are ordered, and how its modes split depends on which of their states the search found."]}, "run_times": {"this_property": ["r²SCAN+U single point, 128 runs (spin-polarised): from 19 s (30 atoms, 96 k-points) to 91 s (60 atoms, 48 k-points) on 16 vCPUs (AMD EPYC), summing to 2.1 h.", "PBEsol+U single point, 2 runs (30 atoms, 36 k-points, spin-polarised): 20 to 24 s each on 4 vCPUs (AMD EPYC).", "PBEsol+U search for the lowest filling of the orbitals (30 atoms, 8 k-points, spin-polarised, light settings): 1.9 min on 4 vCPUs (AMD EPYC).", "PBEsol+U relaxation, 2 runs (30 atoms, spin-polarised): 15 s (36 k-points, 6 steps) and 24 s (150 k-points, 2 steps) on 16 vCPUs (AMD EPYC).", "PBEsol+U single point with band energies, 2 runs (30 atoms, 150 k-points, spin-polarised): 18 s (bands at 21 k-points) and 36 s (bands at 98 k-points) on 16 vCPUs (AMD EPYC).", "PBEsol+U DFPT permittivity and Born charges with their ground state (30 atoms, 60 k-points, further k-points of its own for the field's response, spin-polarised): 2.2 min on 16 vCPUs (AMD EPYC).", "phonopy, phonon spectrum and thermal properties from given force constants (15 atoms): 6 s on 4 vCPUs (AMD EPYC).", "phonopy, phonon density of states from given force constants (15 atoms): 3 s on 4 vCPUs (AMD EPYC).", "phonopy, phonon dispersion from given force constants (15 atoms): 2 s on 4 vCPUs (AMD EPYC).", "Together these used 34 vCPU-hours."]}}